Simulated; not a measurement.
{"formula": "CsF", "space_group": "Fm-3m", "property": "an insulator's gap by self-consistent GW, the same whatever the starting functional", "method": {"name": "QSGW, starting from the crystal as relaxed in r²SCAN", "program": "VASP 6.6.1; our DFT code", "as_run": ["QSGW, by VASP on top of our DFT code's G₀W₀, on the structure that r²SCAN relaxed in our DFT code, without spin–orbit coupling or phonons. Starting from HSE06, the levels and orbitals are iterated in both G and the screening."], "by_quantity": ["band gap, least direct gap: QSGW"], "in_general": "Quasiparticle self-consistent GW iterates the levels and orbitals until they reproduce themselves, so it doesn't depend on the starting functional. Its screening lacks the attraction between electrons and holes and is too weak, so its gaps were 0.55 eV wider than measured ones on average over 154 crystals (Großmann and colleagues, 2025). Spin–orbit coupling and phonons, which both narrow gaps, are left out. Our DFT code calculates the first step and VASP the further cycles. Our own scripts extrapolate the first step in plane waves and k-points, add the cycles' change, corrected for their coarse mesh, and interpolate onto denser bands."}, "notes": ["QSGW, by VASP on top of our DFT code's G₀W₀, on the structure that r²SCAN relaxed in our DFT code, without spin–orbit coupling or phonons. Starting from HSE06, the levels and orbitals are iterated in both G and the screening."], "structure": {"cell": {"a": 6.012}, "sites": [["Cs", "4a", 0, 0, 0], ["F", "4b", 0.5, 0.5, 0.5]], "relaxed_in": "r²SCAN", "starting_structure": "a measured one from the Crystallography Open Database"}, "values": {"band_gap_by_QSGW_in_eV": 11.23, "least_direct_gap_by_QSGW_in_eV": 11.65}, "notes_on_the_results": {"notes": ["Band gap by QSGW: 11.23 eV, indirect, from X to Γ. The least direct gap is 11.65 eV, at X.", "Between the two edge states HSE06 gives a gap of 7.26 eV, one step of GW from it gives 9.55 and QSGW gives 11.23."], "on_the_method": {"caveats": ["The numerical error is about ±0.17 eV, its largest part from the cycles' basis."], "uncertainty_of_the_calculation": {"band gap": "0.17 eV"}}}, "run_times": {"this_calculation": ["Our DFT code, G₀W₀@HSE06 quasiparticle energies with their ground state, 2 runs (2 atoms, 131 bands, 100 eV screening cutoff): 21 s (4×4×4 k-mesh) and 34 s (128 k-points) on 4 vCPUs (Intel Xeon).", "Our DFT code, G₀W₀@r²SCAN quasiparticle energies with their ground state, 4 runs (2 atoms, 2×2×2 k-mesh): from 3 s (131 bands, 100 eV screening cutoff) to 5.7 min (1,821 bands, 600 eV screening cutoff) on 4 vCPUs (Intel Xeon), summing to 7.0 min."]}}